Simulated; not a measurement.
{"formula": "Ba3Zn2As4", "space_group": "C2/m", "property": "Seebeck coefficient against doping and temperature", "of": {"carriers": "electrons"}, "method": {"name": "Boltzmann equation at a constant relaxation time, on r²SCAN's bands with spin–orbit coupling and without rVV10", "program": "The DFT code and BoltzTraP2 26.3.1", "known_error": "In our tests on six undoped semimetals at 300 K, it had the wrong sign in four, and missed the measured coefficients by 9 to 177 μV/K. In later tests with the DFT code on ScAs and WSi₂, whose bands overlap by over 1 eV, it had the right signs, and missed their small coefficients by up to 7 μV/K. In our tests on 18 doped crystals with gaps under 1 eV in r²SCAN, it missed 76 measured coefficients by 24 μV/K in the median, and nine in ten by under 100."}, "notes": ["BoltzTraP2 interpolated the bands from 678 k-points that symmetry leaves distinct, and misses further points near the edges by about 1 meV.", "Each mass is that of one parabolic band with as many electrons and the same conductivity or Seebeck coefficient. Those are of the electrons alone, and count the undoped crystal's own among them.", "While one sign of carrier conducts, the coefficient depends on how the relaxation time changes with energy, and not on its length. The second set of values has scattering in proportion to the density of states, which in doped crystals missed measurements by more, nearly always falling short, and sometimes had the wrong sign. Among undoped semimetals it had the measured sign in CoSi, NbP, NbAs, TaAs and ScAs, but on r²SCAN's bands not in Fe₂VAl.", "Doping only moves the Fermi level in the static crystal's bands, which is crude at 10²¹ per cm³. Phonon drag and polarons are left out, and whether the crystal can be so doped or so heated isn't calculated."], "caution": "Some of these results are doubtful; see the notes after them.", "values": {"net_doping_per_cm3": [1e+18, 1e+19, 1e+20, 1e+21], "seebeck_coefficient_microvolt_per_K": {"300 K": [-9, -13, -39, -12], "600 K": [-11, -13, -31, -23], "900 K": [-16, -18, -31, -35]}, "seebeck_coefficient_with_scattering_by_density_of_states_microvolt_per_K": {"300 K": [-16, -20, -50, -6], "600 K": [-30, -32, -54, -13], "900 K": [-43, -45, -57, -20]}, "seebeck_coefficient_by_axis_microvolt_per_K": {"best conducting": {"300 K": [-14, -18, -47, -11], "600 K": [-37, -39, -54, -22], "900 K": [-50, -51, -60, -32]}, "second": {"300 K": [-5, -9, -32, -13], "600 K": [17, 15, -3, -27], "900 K": [20, 19, 5, -39]}, "third": {"300 K": [16, 15, 2, -9], "600 K": [39, 38, 33, -24], "900 K": [80, 79, 69, -53]}}, "conductivity_over_relaxation_time_1e18_per_ohm_m_s": {"300 K": [12, 12, 14, 46], "600 K": [17, 17, 18, 46], "900 K": [20, 20, 21, 45]}, "conductivity_over_relaxation_time_by_axis_1e18_per_ohm_m_s": {"best conducting": {"300 K": [20, 20, 23, 91], "600 K": [26, 27, 29, 89], "900 K": [32, 32, 35, 88]}, "second": {"300 K": [17, 17, 19, 48], "600 K": [23, 23, 23, 47], "900 K": [27, 27, 27, 48]}, "third": {"300 K": [0.66, 0.65, 0.65, 0.68], "600 K": [0.74, 0.74, 0.7, 0.67], "900 K": [0.84, 0.83, 0.77, 0.72]}}, "undoped_seebeck_coefficient_microvolt_per_K": {"300 K": -9, "600 K": -11, "900 K": -16}, "undoped_seebeck_coefficient_with_scattering_by_density_of_states_microvolt_per_K": {"300 K": -16, "600 K": -29, "900 K": -43}, "undoped_seebeck_coefficient_by_axis_microvolt_per_K": {"best conducting": {"300 K": -14, "600 K": -37, "900 K": -50}, "second": {"300 K": -4, "600 K": 17, "900 K": 20}, "third": {"300 K": 17, "600 K": 39, "900 K": 80}}, "undoped_conductivity_over_relaxation_time_1e18_per_ohm_m_s": {"300 K": 12, "600 K": 17, "900 K": 20}, "undoped_conductivity_over_relaxation_time_by_axis_1e18_per_ohm_m_s": {"best conducting": {"300 K": 20, "600 K": 26, "900 K": 32}, "second": {"300 K": 17, "600 K": 23, "900 K": 27}, "third": {"300 K": 0.66, "600 K": 0.74, "900 K": 0.84}}, "undoped_carriers_of_each_sign_per_cm3": {"300 K": 6.4e+19, "600 K": 1.2e+20, "900 K": 1.7e+20}, "fermi_level_above_the_conduction_band_bottom_eV": {"300 K": [0.02, 0.02, 0.05, 0.42], "600 K": [0.02, 0.02, 0.05, 0.41], "900 K": [0.02, 0.03, 0.06, 0.41]}, "conductivity_mass_in_electron_masses": {"300 K": [0.29, 0.3, 0.32, 0.61], "600 K": [0.38, 0.38, 0.4, 0.61], "900 K": [0.44, 0.44, 0.45, 0.63]}, "seebeck_mass_in_electron_masses": {"300 K": [1.1, 1.1, 0.95, 0.39], "600 K": [0.8, 0.79, 0.75, 0.39], "900 K": [0.67, 0.67, 0.65, 0.4]}, "highest_power_factor_over_relaxation_time_1e10_W_per_m_K2_s": {"300 K": 3.1, "600 K": 5.0, "900 K": 7.7}, "doping_at_that_power_factor_per_cm3": {"300 K": 2e+20, "600 K": 4e+20, "900 K": 6e+20}, "seebeck_coefficient_at_that_power_factor_microvolt_per_K": {"300 K": -42, "600 K": -45, "900 K": -50}, "overlap_of_these_bands_eV": 0.07}, "structure": {"cell": {"a": 16.849, "b": 4.467, "c": 7.201, "beta": 113.36}, "sites": [["Ba", "2a", 0, 0, 0], ["Ba", "4i", 0.1444, 0, 0.5835], ["Zn", "4i", 0.3297, 0, 0.0395], ["As", "4i", 0.2062, 0, 0.1625], ["As", "4i", 0.4887, 0, 0.3198]], "relaxed_in": "r²SCAN+rVV10", "starting_structure": "a measured one from the Crystallography Open Database"}, "ground_state": {"method": "r²SCAN+rVV10", "program": "dft", "energy_above_hull_meV_per_atom": 3, "magnetic_order": "none"}, "notes_on_the_results": {"notes": ["The undoped crystal's own electrons and holes change the coefficient by 10 μV/K or more up to 10²⁰ per cm³ at 300 K, up to 10²⁰ at 600 K and up to 10²⁰ at 900 K, and the second set's often at heavier doping and lower temperature too. Those values hang on the overlap, and on giving electrons and holes the same relaxation time. r²SCAN can close a real gap. HSE06 gives these bands no gap.", "The bands have an overlap of 0.07 eV, against an overlap of 0.11 eV without spin–orbit coupling. A narrow gap or an overlap can change much with the method, and these results with it.", "Within 0.3 eV of their bottom, the conduction bands have minima at a point near k = (0.01, 0.06, 0.47) (2 valleys). Here k is in the reciprocal axes of the conventional cell. Valleys with a barrier of under 15 meV between them count as one.", "If the real crystal has a gap, even HSE06 may leave it too narrow or closed, since the structure was relaxed without one, which can move the bonds that set it.", "The undoped values hang on the overlap, and the coefficient above all on the assumption that electrons and holes have the same relaxation time.", "The values without an axis are for grains of all orientations side by side. In so low a symmetry the axes are the conductivity's principal ones, which are found anew at each doping and temperature. It can conduct under 5% as well along the third as it does at best, so the coefficient there is of little use, and a few carriers of the other sign can set it.", "The highest power factor is sought among the dopings of 10¹⁷ to 10²¹ per cm³ that give the coefficient the carriers' own sign, and leave the Fermi level within 0.5 eV of the overlap. At 300, 600 and 900 K its coefficient is under 100 μV/K in size, so the carriers' own conduction of heat would leave a poor thermoelectric.", "The remaining notes are on the crystal's structure and ground state.", "The ground state's bands, in r²SCAN+rVV10, touch or overlap only slightly, and that functional can close a real gap."]}, "run_times": {"this_property": ["r²SCAN single point (9 atoms, 50 k-points): 8 s on 4 vCPUs (AMD EPYC).", "r²SCAN single point (9 atoms, 384 k-points): 11 s on 16 vCPUs (AMD EPYC).", "r²SCAN single point with band energies, 3 runs (9 atoms, 200 k-points): from 10 s (bands at 52 k-points) to 20 s (bands at 282 k-points) on 16 vCPUs (AMD EPYC), summing to 41 s.", "r²SCAN+SOC single point with band energies, 4 runs (9 atoms, 243 k-points): from 38 s (bands at 50 k-points) to 1.7 min (bands at 129 k-points) on 16 vCPUs (AMD EPYC), summing to 5.0 min.", "BoltzTraP2, band interpolation and Boltzmann transport (9 atoms, 6 bands, 678 irreducible k-points): 21 s on 4 vCPUs (Intel Xeon).", "BoltzTraP2, band interpolation and search for valleys (9 atoms, 6 bands, 678 irreducible k-points): 18 s on 4 vCPUs (Intel Xeon).", "Together these used 97 vCPU-minutes."]}}